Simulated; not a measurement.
{"material": "amorphous Si₅₁Li₃₃B₁₆ oxide", "nominal_atomic_percent": {"B": 6.6, "Li": 13.61, "O": 58.76, "Si": 21.03}, "how_its_cells_were_made": "The learned potential PET-MAD-S 1.6 cooled 6 melts of about 99 atoms (starting temperature 3900 to 4200 K) at 110 to 120 K/ps, with its pressure corrected to DFT's, to 45% of their starting temperature, and then to 300 K in a few ps. VASP, in r²SCAN+rVV10 without spin, then relaxed each glass's atoms and volume at 0 K. Springs kept the hot anions from pairing. So fast a quench leaves more disorder than a real glass has, and the composition may really crystallise or unmix.", "cell": "Number 4 of 6. One cell's values scatter about the glass's.", "atoms_in_the_cell": {"B": 6, "Li": 14, "O": 58, "Si": 21}, "structure": {"method": "A learned potential's quench, last relaxed in r²SCAN+rVV10 by our DFT code.", "cubic_cell_side_angstrom": 10.685, "positions_angstrom": {"B": [[5.24, 8.16, 3.25], [8.6, 4.64, 3.91], [10.42, 6.86, 7.43], [9.53, 2.55, 3.06], [1.39, 7.63, 5.68], [2.61, 2.64, 5.66]], "Li": [[0.72, 2.17, 7.63], [8.74, 1.86, 7.64], [6.27, 7.64, 0.2], [1.73, 4.79, 7.21], [1.79, 8.93, 7.88], [5.11, 6.13, 8.02], [5.91, 1.88, 0.92], [6.86, 4.26, 2.14], [6.87, 2.16, 4.21], [6.9, 9.69, 4.81], [5.02, 0.66, 3.14], [7.62, 7.26, 2.74], [9.41, 9.76, 6.72], [0.94, 6.39, 3.65]], "O": [[4.96, 3.88, 8.48], [0.1, 8.04, 0.62], [3.76, 10.31, 9.69], [10.68, 5.52, 7.21], [4.16, 8.4, 4.12], [8.17, 5.15, 7.06], [4.83, 4.86, 1.92], [3.85, 2.13, 5.5], [1.04, 3.37, 0.94], [9.39, 7.18, 8.28], [4.87, 7.42, 2.09], [10.24, 10.55, 5.04], [9.28, 10.12, 0.11], [1.33, 0.01, 3.5], [4.74, 0.16, 1.41], [6.95, 3.45, 0.53], [1.71, 6.27, 5.42], [7.59, 3.08, 8.75], [0.41, 7.85, 6.8], [3.47, 3.31, 10.55], [4.13, 6.33, 5.86], [10.61, 2.29, 3.84], [9.49, 3.91, 10.41], [4.42, 4.39, 4.38], [0.84, 9.84, 9.5], [9.58, 0.26, 8.13], [6.47, 8.51, 3.5], [4.44, 0.34, 7.27], [7.68, 9.27, 6.44], [2.08, 7.69, 9.47], [5.61, 1.46, 9.33], [3.1, 2.95, 2.49], [2.38, 2.99, 8.05], [2.3, 3.98, 5.52], [6.19, 9.64, 8.69], [2.87, 6.23, 0.75], [2.53, 8.46, 6.12], [9.51, 2.2, 1.75], [6.18, 2.21, 6.82], [9.89, 3.03, 6.83], [10.59, 1.58, 10.06], [5.12, 8.57, 6.61], [7.67, 5.55, 9.65], [0.72, 8.15, 4.41], [9.79, 9.29, 2.64], [8.08, 7.92, 1.04], [5.7, 2.56, 2.86], [9.54, 4.93, 4.88], [4.75, 7.03, 9.69], [7.9, 5.47, 3.19], [2.89, 5.34, 8.89], [1.56, 1.69, 5.74], [6.79, 7.19, 7.91], [8.44, 3.2, 3.62], [5.85, 0.58, 4.85], [2.35, 1.1, 0.72], [2.46, 9.24, 0.92], [2.84, 5.95, 3.3]], "Si": [[3.37, 3.77, 9.0], [0.64, 1.07, 4.57], [6.07, 2.7, 8.36], [9.38, 8.8, 1.08], [8.04, 6.25, 8.25], [0.18, 9.53, 3.81], [7.89, 4.0, 10.11], [3.42, 10.55, 0.61], [6.54, 8.72, 7.37], [4.52, 3.62, 2.98], [9.57, 4.52, 6.47], [1.36, 8.69, 10.55], [4.01, 7.96, 5.66], [10.33, 2.74, 0.45], [3.85, 6.16, 2.03], [4.99, 0.04, 8.77], [3.25, 6.61, 9.89], [10.15, 0.08, 9.58], [2.5, 2.67, 1.01], [5.07, 1.23, 6.06], [3.13, 5.35, 4.9]]}}, "density": {"method": "The volume that VASP's r²SCAN+rVV10 gave after the learned potential's quench.", "known_error": "It was 4% from the measured density (root mean square) in 45 oxide glasses and dense films.", "g_per_cm3": 2.29}, "thermal_conductivity": {"method": "Calculated by the harmonic theory of Allen and Feldman, in r²SCAN+rVV10 without spin, by our plane-wave PAW DFT code. That relaxed the cell's atoms again at its volume, to 0.003 eV/Å, and found its force constants by perturbation theory, at 500 eV and Γ. They were interpolated to 4×4×4 wavevectors, with the long-ranged forces of the Born charges. A mode's diffusivity sums its couplings to the others by the heat flux, and we gave that sum's delta function a Gaussian's standard deviation of 1.5 meV, which is four spacings of the lower half of the modes. The modes have Bose–Einstein statistics, and the structure is frozen at every temperature. Anharmonicity, the long free paths of sound waves, any electrons' heat and a film's interfaces are left out.", "known_error": "It usually reads low, and it failed its check on films. For about 55 bulk oxide glasses at room temperature, it gave a median 0.8 of the measured value, and 0.65 to 1.1 for eight in ten. About a quarter of those were measured as diffusivities, which we multiplied by our own heat capacities. For 19 oxide and nitride films the median was 0.8 too, but that range was 0.5 to 1.6, and it predicted the changes between one laboratory's films no better than assuming none. In–Zn and In–Ga–Zn oxides read 0.45 to 0.75, and no oxide of Hf or Zr could be checked. Other temperatures are nearly unchecked, and the cold values can be much lower still, as Si₃N₄'s was at 100 K.", "at_300_k_w_per_m_k": 0.878, "along_x_y_and_z_at_300_k_w_per_m_k": [0.821, 0.949, 0.862], "by_temperature_w_per_m_k": {"100 K": 0.415, "150 K": 0.59, "200 K": 0.716, "250 K": 0.808, "300 K": 0.878, "400 K": 0.972, "500 K": 1.03, "600 K": 1.07}}, "dielectric_response": {"method": "Perturbation theory in r²SCAN+rVV10 by our DFT code, on a shifted 2×2×2 mesh, with the ions' part from the harmonic modes at Γ. One soft mode can dominate that part in a cell.", "known_error": "These weren't themselves checked against measurements. In 356 oxide cells both constants were a median 2% above those of a method in VASP, whose static constant erred by about 25% against measured oxides. That one was 1.6 to 1.8 times too high for five of nine films with much La or Zr, and only 0.4 to 0.6 of the four highest measured constants, those of Nb₂O₅, SrTa₂O₆, LaLuO₃ and a bismuth borate.", "electronic_dielectric_constant": 2.31, "static_dielectric_constant": 5.61, "mean_born_charges_e": {"B": 2.22, "Li": 1.07, "O": -1.6, "Si": 3.06}}, "run_times": ["r²SCAN+rVV10 relaxation, perturbation theory with a field and Allen–Feldman sums in our DFT code (99 atoms): 366 s on 16 vCPUs (AMD EPYC)."]}